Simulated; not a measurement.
{"formula": "Sn7GeO16", "space_group": "Immm", "property": "point defect", "of": {"defect": "Ge on Sn's site", "site": ["Sn", "2a", 0, 0, 0]}, "method": {"name": "DD-RSH-CAM supercell at one k-point, with the atoms held where r²SCAN left them after a search in PBEsol, and corrected for its size", "program": "VASP 6.6.1, with our DFT code for the band gap and the permittivities, and pydefect 0.10.1 for the correction", "known_error": "This sort of defect wasn't checked systematically, but donors' levels deeper than 0.1 eV were 0.4 eV from measured ones on average, and anion vacancies' 0.2 eV."}, "notes": ["VASP then ran DD-RSH-CAM on three of the defect's structures and on the perfect cell, with the atoms held. Those are the states that were stable in r²SCAN or might become so, and the hybrid hasn't tested any other charge. The valence-band top is the perfect cell's highest level, moved by r²SCAN's step from its k-point to the true top, and the gap of 4.1 eV is DD-RSH-CAM's by our DFT code. These values leave out spin–orbit coupling, which hardly changes the ground state's gap. DD-RSH-CAM's share of exact exchange falls from 100% at short range to 24% at long range, which is the inverse of the crystal's electronic permittivity, and is half way between at 0.3 Å.", "An electron that might trap itself beside it wasn't sought. This Ge has no valence electron left to give once the defect's charge is 0, so at +2 the further holes are on the host's atoms, some of which may have formed a new bond. Only the nearest neighbours are listed, so longer bonds may be left out.", "In our tests on nine oxides of Zn, Cd or main-group metals, DD-RSH-CAM's gap was always wider than the measured one, by 0.7 eV on average. So this gap may be too wide, and levels may lie nearer one edge or both than is given.", "The remaining notes are on the crystal's structure and ground state.", "The gap of an oxide of Zn, Cd, In or tetravalent Sn in r²SCAN is often half the real one."], "caution": "Some of these results are doubtful; see the notes after them.", "structure": {"cell": {"a": 6.671, "b": 6.682, "c": 12.634}, "sites": [["Sn", "2a", 0, 0, 0], ["Sn", "4i", 0, 0, 0.2544], ["Sn", "4j", 0.5, 0, 0.1233], ["Sn", "4j", 0.5, 0, 0.3765], ["Ge", "2c", 0.5, 0.5, 0], ["O", "4e", 0.3035, 0, 0], ["O", "4f", 0.2051, 0.5, 0], ["O", "8l", 0, 0.1872, 0.3849], ["O", "8l", 0, 0.1944, 0.1268], ["O", "8m", 0.3064, 0, 0.2491]], "relaxed_in": "r²SCAN", "starting_structure": "an ordered model of a disordered alloy, made by putting other elements into a structure from the Materials Project or the Crystallography Open Database and relaxing it with the learned potential PET-OMat"}, "values": {"host_band_gap_eV": 4.15, "stable_charges": null, "transition_levels": [{"charges": "+2/+1", "above_valence_band_eV": null, "below_conduction_band_eV": null}, {"charges": "+1/0", "above_valence_band_eV": null, "below_conduction_band_eV": null}]}, "ground_state": {"method": "r²SCAN", "program": "our DFT code", "energy_above_hull_meV_per_atom": 20, "magnetic_order": "none"}, "notes_on_the_results": {"notes": ["Charges from +2 to −2 were calculated, in a supercell of 120 atoms whose images lie 12.3 Å apart. There, at one mean-value k-point, away from Γ, VASP relaxed 17 defect structures with PBEsol, and then, with r²SCAN, the best at each charge that the defect held. A relaxation stops, often at its first step in the second functional, once it is predicted to gain under 4 meV more in the first or 8 meV in the second, and that gain is counted. One that runs out of steps may have up to 50 meV left. The size correction (after Kumagai and Oba) uses a static permittivity of 9.9 to 13.1 by axis. Of three sites it is on the one that is lowest at a charge of 0, by 0.10 and 0.15 eV in PBEsol. Its other charges were started only there, and on another site its levels may differ. Of the four sites that Sn has, only three were calculated.", "The study in r²SCAN has these doubts. A hole traps itself beside it by 0.39 eV, and in the perfect crystal by 0.26 eV, so the defect hardly binds it, and the energy and levels at a charge of +1 aren't counted. The hybrid ran only on its structures, so a level beside a charge of +1 isn't settled here either.", "As the Fermi level rises through the gap, the defect's charge seems to go from +2 to +1, then 0. (+2/+1) isn't settled, and came out 0.49 eV above the valence-band top and 3.66 eV below the conduction-band bottom. (+1/0) isn't settled, and came out 1.34 eV above the valence-band top and 2.81 eV below the conduction-band bottom. No negative state was found to be stable in the gap.", "Counting from the valence-band top, the study from r²SCAN's energies, in HSE06's gap of 2.8 eV, has (+1/0) at 0.39 eV. That puts (+1/0) 2.45 eV below HSE06's conduction-band bottom. That study's energy at a charge of +1 isn't plain r²SCAN's, whose self-interaction tends to spread a carrier. The trapped hole's energy is taken from its orbital, as calculated in the same structure without that carrier. Not all of that study's levels are settled.", "At a charge of 0, it has 6 O at 1.93 Å, where Sn had 6 O at 2.02 to 2.06 Å. At a charge of +1, with one unpaired electron and 82% of the atoms' spin on one O, it has 6 O at 1.84 to 2.03 Å, where Sn had 6 O at 2.02 to 2.06 Å. At a charge of +2, it has 6 O at 1.79 to 2.10 Å, where Sn had 6 O at 2.02 to 2.06 Å, and lies 0.3 Å off the site, and one O atom has moved 0.9 Å off its site.", "At a charge of +2, DD-RSH-CAM leaves a force of 1.9 eV/Å, net of any in the perfect cell, on an atom, so that state might gain up to some tenths of an eV by relaxing. With self-interaction taken out, the study in r²SCAN traps a hole 0.39 eV from the valence-band top, at a charge of +1. Methods can differ by half an eV or more on such a carrier, even on one structure."]}, "run_times": {"this_property": ["Our DFT code, r²SCAN DFPT permittivity and Born charges with their ground state (24 atoms, 72 k-points, further k-points of its own for the field's response): 55 s on 16 vCPUs (AMD EPYC).", "Our DFT code, RPA@r²SCAN dielectric matrix at one q-point with its ground state (24 atoms, 4 k-points, 1,175 empty bands, 150 eV screening cutoff): 49 s on 16 vCPUs (AMD EPYC).", "Our DFT code, DD-RSH-CAM single point (24 atoms, 32 k-points): 72 s on 16 vCPUs (AMD EPYC).", "Our DFT code, r²SCAN single point (24 atoms, 32 k-points): 11 s on 4 vCPUs (AMD EPYC).", "Our DFT code, HSE06 single point (24 atoms, 32 k-points): 51 s on 16 vCPUs (AMD EPYC).", "Our DFT code, r²SCAN single point with band energies (24 atoms, 75 k-points, bands at 4 k-points): 14 s on 4 vCPUs (AMD EPYC).", "Our DFT code, r²SCAN DFPT Γ-point phonons, permittivity and Born charges with their ground state (24 atoms, 72 k-points, further k-points of its own for the field's response): 2.2 min on 16 vCPUs (AMD EPYC).", "pydefect, finite-size charge corrections, 19 runs: 2 to 4 s each on 4 vCPUs, summing to 51 s.", "Its runs, timed or not, include those on the perfect crystal, and the semilocal search for the defect's structures."]}}